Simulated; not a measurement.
{"material": "amorphous SiO₂/largely crystalline HfO₂ with an oxide layer of 75% Lu and 25% Ca", "family": "dipole layers between amorphous silica and largely crystalline hafnia", "design": {"dopant": "Ca", "codopant": "Lu", "share": 75}, "added_cations_1e14_per_cm2": {"Ca": 1.81, "Lu": 5.44}, "method": "Learned potentials made this structure. NEP89 quenched the two films, and PET-MAD relaxed them, and then, with every mass set to 25 u, melted the middle of the stack at 5000 K, held it at 3200 K for 4.5 ps, cooled it to 1400 K in 9 ps and then to 100 K, and relaxed it. r²SCAN at 500 eV (PAW, Γ point, dipole correction) then relaxed it for up to 12 steps, towards 0.12 eV/Å. Atoms tagged 0 stayed where the potentials put them, and those tagged 2 moved as one body. The undoped stacks' and crystalline oxides' values were calculated beforehand in the DFT code, with the same PAW files. A threshold shift is the vacuum step of a blank, which is the same stack with a layer of HfO₂, less this stack's.", "check_against_measurements": "This method missed its check: for six elements, differences between mean shifts were 0.32 V off, where 0.25 was allowed and predicting no change gives 0.44. That supports a large change's direction, and not its size. The other quantities are unchecked. No measured shift was compared for Ca. No measured shift was compared for Lu.", "limits": "There is no silicon channel, gate metal or fixed charge, and the layer was put at the interface by hand. The potentials have no explicit long-range electrostatics. PET-MAD's energies favour large dipoles more than r²SCAN's do, so it probably exaggerates differences between layers. The slab's free faces can set its gap. The melt's height is fixed by an assumed volume for each oxide, which the added thickness mostly repeats.", "note": "This is one small glass. Its step scatters from glass to glass by 0.6 to 1.2 V, depending on the layer, so only the mean of many is a prediction. A state's shares are as the DFT code divides it among the atoms, and another division would give other shares.", "zero_of_the_shifts": "The blank only adds HfO₂ to HfO₂, which should shift nothing, yet its vacuum step lies 0.26 ± 0.05 V from that of the stack with no layer, for an unknown cause. So the zero of these shifts is unsure by about that much, and those from the blank were mostly more negative than the measured ones.", "threshold_shift_of_all_cells_V": {"mean": -0.442, "standard_error": 0.078, "cells": 128, "mean_from_the_stack_with_no_layer": -0.178}, "r2SCAN": {"vacuum_step_hafnia_less_silica_eV": -0.148, "slab_gap_eV": 4.079, "highest_filled_state_shares": {"O": 0.96, "Si": 0.0, "Hf": 0.04, "Lu": 0.0, "Ca": 0.0}, "lowest_empty_state_shares": {"O": 0.56, "Si": 0.04, "Hf": 0.33, "Lu": 0.05, "Ca": 0.02}, "threshold_shift_V": -1.758, "largest_force_left_eV_per_angstrom": 0.545, "dopants": {"Ca": {"effective_coordination_number": 3.74, "oxygen_bond_angstrom": 2.304, "share_of_its_oxygens_on_Si": 0.38, "share_of_its_oxygens_on_Hf": 0.75}, "Lu": {"effective_coordination_number": 5.18, "oxygen_bond_angstrom": 2.195, "share_of_its_oxygens_on_Si": 0.41, "share_of_its_oxygens_on_Hf": 0.55}}, "Si_O_Si_bridges": 41, "oxygens_on_one_Si": 15, "O_O_bonds": 0}, "structure_from_the_learned_potentials": {"cell_angstrom": [10.5, 10.5, 29.0], "elements": "O O O O O Si O Si O O O O Si O Si O Si O Si O O O O Si O Si Si Si O Si O O O Si O Si Si O Si Si O O Si O O Si O Si O O O O O O O Si Si O O O O Si O O O O O O Si O O Si O Hf O O O O Hf Hf O O Hf O O Hf O O Hf O Hf O O O O O Hf O Hf O O O O O O O Hf O O O Hf Hf Hf O O Hf O Hf Hf O O O Hf Hf Hf O O O O O O Hf Hf Hf O O Hf O O O O O O Hf O Lu O O Lu Ca O O O Lu Ca O O O Lu O Lu Lu O", "tags": "0001011101010110011000000001011011100000001011011100110001011111101111011222212112112211212122221211222212212112211212122211112221121112111112121111111111111111111", "positions_angstrom": [[1.98, 3.914, 7.898], [7.871, 2.614, 8.016], [5.545, 5.747, 6.52], [4.509, 7.762, 9.954], [4.013, 0.08, 5.94], [1.506, 1.171, 13.431], [3.448, 5.227, 10.187], [8.658, 1.718, 14.823], [9.98, 6.447, 5.138], [8.737, 1.643, 13.197], [4.756, 4.007, 8.288], [1.726, 1.484, 10.215], [0.583, 4.335, 8.628], [6.767, 9.004, 10.294], [3.182, 8.138, 10.812], [0.914, 9.46, 8.878], [7.845, 2.907, 6.401], [8.612, 9.89, 11.817], [2.027, 0.084, 9.455], [8.814, 4.104, 5.88], [8.344, 1.584, 5.566], [6.611, 7.559, 8.197], [1.002, 4.284, 5.484], [5.262, 9.753, 6.556], [1.362, 9.98, 6.364], [8.335, 0.04, 6.088], [10.143, 5.045, 5.979], [9.309, 0.845, 11.936], [5.351, 8.254, 5.933], [3.808, 3.065, 17.022], [5.921, 0.002, 12.295], [2.798, 0.661, 8.192], [8.18, 5.989, 11.772], [7.02, 9.453, 11.863], [2.922, 1.42, 12.502], [9.176, 7.733, 5.777], [5.084, 4.227, 6.718], [10.095, 8.07, 7.074], [2.203, 3.553, 6.31], [0.196, 9.522, 7.429], [6.27, 3.27, 6.15], [4.989, 9.603, 8.143], [2.751, 2.349, 11.14], [9.394, 0.018, 7.343], [8.964, 1.49, 10.467], [4.629, 4.184, 9.883], [2.123, 1.965, 6.005], [2.067, 5.412, 11.019], [1.248, 2.555, 14.204], [5.948, 4.806, 10.566], [6.756, 10.362, 6.427], [8.835, 9.25, 5.159], [1.922, 7.175, 10.482], [3.383, 8.254, 12.404], [10.26, 2.956, 8.8], [2.582, 0.539, 6.592], [6.294, 7.138, 6.65], [2.898, 9.71, 10.456], [7.734, 7.048, 5.969], [3.462, 1.459, 17.267], [8.319, 3.966, 10.226], [7.365, 4.638, 11.356], [7.108, 3.764, 12.675], [1.954, 5.894, 12.564], [0.385, 0.672, 12.336], [10.331, 5.324, 7.581], [4.184, 2.712, 10.476], [0.707, 5.127, 10.042], [8.788, 2.691, 9.383], [2.081, 3.716, 11.66], [3.7, 4.014, 5.902], [5.706, 8.52, 9.178], [0.009, 2.355, 17.999], [1.704, 7.302, 22.334], [5.201, 0.619, 23.862], [10.453, 0.933, 22.035], [5.2, 3.426, 23.8], [9.945, 7.556, 17.878], [8.704, 2.052, 22.329], [3.07, 9.892, 16.319], [8.939, 3.252, 15.314], [1.701, 0.62, 23.857], [3.535, 1.218, 19.372], [7.64, 9.545, 16.164], [5.205, 8.68, 23.808], [5.205, 7.303, 22.338], [2.617, 10.008, 18.554], [3.64, 8.516, 14.97], [3.454, 9.968, 23.433], [1.674, 7.657, 20.068], [10.455, 9.97, 23.431], [2.645, 3.756, 16.206], [3.453, 0.934, 22.042], [8.704, 5.867, 23.859], [5.199, 5.866, 23.861], [6.958, 8.711, 21.856], [6.17, 0.242, 16.421], [10.453, 6.186, 22.04], [9.603, 9.203, 16.495], [7.491, 9.255, 19.096], [1.702, 5.866, 23.855], [3.453, 6.186, 22.039], [1.7, 3.427, 23.794], [6.953, 6.187, 22.046], [2.062, 6.142, 15.098], [3.447, 3.456, 21.844], [10.451, 4.716, 23.424], [6.854, 6.987, 17.488], [10.453, 8.707, 21.853], [4.804, 10.145, 19.899], [10.384, 1.328, 19.515], [3.45, 4.716, 23.425], [5.202, 2.052, 22.332], [8.509, 1.53, 20.204], [0.024, 5.087, 16.906], [6.955, 9.969, 23.437], [4.016, 3.411, 18.624], [1.702, 2.051, 22.326], [6.76, 0.333, 19.96], [1.707, 8.678, 23.803], [8.702, 3.428, 23.798], [10.448, 3.457, 21.841], [6.482, 3.779, 14.534], [8.414, 7.015, 13.612], [10.338, 8.306, 19.676], [4.58, 0.452, 15.187], [6.952, 3.46, 21.846], [6.954, 0.937, 22.048], [8.705, 8.679, 23.811], [5.182, 7.337, 20.128], [9.658, 0.65, 15.547], [6.952, 4.717, 23.43], [6.132, 3.256, 18.613], [3.54, 8.423, 19.452], [8.799, 7.164, 20.249], [8.708, 0.62, 23.859], [7.001, 7.38, 19.35], [1.775, 1.676, 20.185], [7.462, 4.608, 18.438], [6.651, 1.34, 18.105], [1.165, 8.789, 16.156], [3.462, 8.71, 21.852], [7.379, 5.576, 14.883], [8.705, 7.306, 22.339], [7.027, 1.688, 15.097], [2.623, 4.392, 13.987], [5.401, 2.037, 20.196], [5.397, 3.354, 16.6], [8.524, 5.75, 16.815], [10.04, 7.178, 10.716], [9.217, 7.523, 15.42], [4.873, 9.38, 17.214], [7.04, 8.254, 12.979], [1.403, 6.692, 16.98], [4.972, 7.245, 16.272], [2.024, 10.424, 14.303], [4.691, 4.281, 14.092], [3.287, 7.255, 17.846], [4.156, 10.095, 13.317], [10.182, 7.568, 12.875], [1.743, 7.765, 13.833], [0.418, 3.193, 16.211], [10.177, 10.036, 18.657]]}, "structure_after_r2SCAN": {"cell_angstrom": [10.5, 10.5, 29.0], "elements": "O O O O O Si O Si O O O O Si O Si O Si O Si O O O O Si O Si Si Si O Si O O O Si O Si Si O Si Si O O Si O O Si O Si O O O O O O O Si Si O O O O Si O O O O O O Si O O Si O Hf O O O O Hf Hf O O Hf O O Hf O O Hf O Hf O O O O O Hf O Hf O O O O O O O Hf O O O Hf Hf Hf O O Hf O Hf Hf O O O Hf Hf Hf O O O O O O Hf Hf Hf O O Hf O O O O O O Hf O Lu O O Lu Ca O O O Lu Ca O O O Lu O Lu Lu O", "tags": "0001011101010110011000000001011011100000001011011100110001011111101111011222212112112211212122221211222212212112211212122211112221121112111112121111111111111111111", "positions_angstrom": [[1.98, 3.914, 7.898], [7.871, 2.614, 8.016], [5.545, 5.747, 6.52], [4.425, 7.708, 9.87], [4.013, 0.08, 5.94], [1.313, 1.103, 13.373], [3.414, 5.205, 10.218], [8.372, 1.605, 14.602], [9.98, 6.447, 5.138], [8.503, 1.579, 12.976], [4.756, 4.007, 8.288], [1.693, 1.478, 10.197], [0.583, 4.335, 8.628], [6.657, 8.977, 10.299], [3.135, 8.106, 10.784], [0.914, 9.46, 8.878], [7.845, 2.907, 6.401], [8.497, 9.754, 11.803], [2.019, 0.078, 9.454], [8.814, 4.104, 5.88], [8.344, 1.584, 5.566], [6.611, 7.559, 8.197], [1.002, 4.284, 5.484], [5.262, 9.753, 6.556], [1.362, 9.98, 6.364], [8.335, 0.04, 6.088], [10.143, 5.045, 5.979], [9.179, 0.721, 11.813], [5.351, 8.254, 5.933], [3.447, 2.933, 17.073], [5.816, -0.093, 12.346], [2.798, 0.661, 8.192], [8.12, 5.843, 11.757], [6.893, 9.356, 11.873], [2.78, 1.393, 12.51], [9.176, 7.733, 5.777], [5.084, 4.227, 6.718], [10.095, 8.07, 7.074], [2.203, 3.553, 6.31], [0.196, 9.522, 7.429], [6.27, 3.27, 6.15], [4.989, 9.603, 8.143], [2.691, 2.335, 11.155], [9.394, 0.018, 7.343], [8.948, 1.263, 10.284], [4.584, 4.158, 9.878], [2.123, 1.965, 6.005], [2.019, 5.39, 11.037], [1.007, 2.472, 14.156], [5.938, 4.766, 10.486], [6.756, 10.362, 6.427], [8.835, 9.25, 5.159], [1.863, 7.153, 10.467], [3.322, 8.19, 12.373], [10.26, 2.956, 8.8], [2.582, 0.539, 6.592], [6.294, 7.138, 6.65], [2.893, 9.696, 10.448], [7.734, 7.048, 5.969], [2.98, 1.355, 17.335], [8.287, 3.732, 10.36], [7.282, 4.509, 11.362], [6.839, 3.699, 12.672], [1.808, 5.871, 12.571], [0.246, 0.618, 12.229], [10.331, 5.324, 7.581], [4.128, 2.692, 10.487], [0.675, 5.097, 10.047], [8.796, 2.593, 9.367], [2.027, 3.703, 11.668], [3.7, 4.014, 5.902], [5.65, 8.487, 9.161], [-0.68, 2.317, 17.899], [1.028, 6.878, 22.25], [4.526, 0.195, 23.777], [9.778, 0.508, 21.951], [4.524, 3.002, 23.715], [9.494, 7.464, 17.767], [8.029, 1.628, 22.244], [2.771, 9.852, 16.272], [8.638, 3.128, 15.106], [1.026, 0.195, 23.772], [2.938, 0.886, 19.372], [7.359, 9.69, 16.336], [4.529, 8.255, 23.723], [4.529, 6.879, 22.254], [2.17, 9.753, 18.442], [3.432, 8.511, 14.909], [2.779, 9.544, 23.349], [0.961, 7.473, 19.917], [9.779, 9.546, 23.347], [2.309, 3.642, 16.218], [2.777, 0.51, 21.957], [8.028, 5.443, 23.774], [4.523, 5.442, 23.777], [6.282, 8.287, 21.772], [5.811, 0.328, 16.393], [9.777, 5.762, 21.955], [9.271, 9.255, 16.452], [7.17, 8.83, 19.288], [1.026, 5.442, 23.77], [2.777, 5.762, 21.954], [1.024, 3.002, 23.71], [6.277, 5.763, 21.962], [1.933, 6.134, 15.146], [2.771, 3.032, 21.76], [9.775, 4.291, 23.339], [6.359, 6.93, 17.428], [9.777, 8.282, 21.769], [4.245, 9.783, 19.882], [9.736, 1.239, 19.402], [2.774, 4.292, 23.341], [4.526, 1.628, 22.248], [7.874, 1.233, 20.153], [-0.379, 5.057, 16.674], [6.279, 9.545, 23.353], [3.599, 3.384, 18.651], [1.026, 1.627, 22.241], [6.192, -0.086, 19.856], [1.031, 8.253, 23.718], [8.026, 3.004, 23.713], [9.772, 3.033, 21.756], [6.263, 3.685, 14.53], [8.215, 6.88, 13.598], [9.528, 8.157, 19.619], [4.184, 0.552, 15.166], [6.276, 3.036, 21.762], [6.278, 0.513, 21.963], [8.029, 8.254, 23.726], [4.533, 6.971, 20.09], [9.385, 0.544, 15.308], [6.276, 4.293, 23.346], [5.599, 3.08, 18.852], [2.904, 8.122, 19.49], [8.249, 6.723, 20.15], [8.032, 0.196, 23.774], [6.37, 6.815, 19.326], [1.127, 1.368, 20.086], [6.65, 4.737, 18.752], [6.18, 1.196, 18.184], [0.849, 8.7, 16.067], [2.786, 8.286, 21.767], [7.181, 5.47, 14.875], [8.029, 6.881, 22.255], [6.748, 1.571, 14.915], [2.408, 4.346, 14.052], [4.744, 1.684, 20.153], [5.065, 3.079, 16.689], [8.171, 5.934, 16.776], [9.958, 7.06, 10.822], [8.733, 7.581, 15.404], [4.565, 9.41, 17.113], [6.872, 8.096, 12.9], [1.009, 6.677, 16.966], [4.501, 7.053, 16.198], [1.771, 10.307, 14.196], [4.47, 4.295, 14.202], [2.913, 7.074, 17.816], [3.997, 10.062, 13.32], [10.004, 7.452, 12.965], [1.602, 7.737, 13.829], [0.033, 3.119, 16.146], [9.65, 9.951, 18.52]]}, "run_times": ["melt and quench of 2 cells with the learned potential PET-MAD, 64 runs (163 atoms): 2,431 to 6,362 s each on 4 vCPUs (AMD EPYC, Intel Xeon).", "r²SCAN relaxation, 128 runs (163 atoms): 152 to 1,458 s each on 16 vCPUs (AMD EPYC, Intel Xeon).", "HSE06 single point, 4 runs (163 atoms): 861 to 1,273 s each on 16 vCPUs (AMD EPYC, Intel Xeon)."]}